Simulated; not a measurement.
{"material": "amorphous Ge₄₀Se₃₈Te₂₂", "nominal_atomic_percent": {"Ge": 40.0, "Se": 38.0, "Te": 22.0}, "how_its_cells_were_made": "A learned potential (a NEP) cooled 6 melts of about 100 atoms (starting temperature 1200 K) at 0.7 K/ps, under 0.3 GPa, and another, PET-MAD, annealed them. VASP, in r²SCAN+rVV10 without spin, then relaxed each glass's atoms and volume at 0 K. The melts were cooled under a load, which was chosen to bring six trial glasses near their measured densities. So fast a quench leaves more disorder than a real glass has, and the composition may really crystallise or unmix.", "cell": "Number 2 of 6. One cell's values scatter about the glass's.", "atoms_in_the_cell": {"Ge": 40, "Se": 38, "Te": 22}, "structure": {"method": "A learned potential's quench, last relaxed in r²SCAN+rVV10 by our DFT code.", "cubic_cell_side_angstrom": 14.418, "positions_angstrom": {"Ge": [[0.2, 3.15, 12.57], [10.09, 1.56, 4.43], [9.72, 2.67, 0.99], [2.1, 0.4, 5.53], [6.32, 7.59, 12.5], [12.7, 1.98, 9.16], [3.5, 1.1, 11.09], [5.11, 4.18, 6.07], [10.85, 2.6, 10.81], [2.2, 10.03, 0.75], [6.58, 12.81, 10.82], [9.83, 13.01, 3.16], [6.16, 2.19, 7.16], [1.86, 5.73, 6.23], [12.64, 4.83, 6.73], [14.0, 13.05, 7.59], [0.0, 12.51, 4.33], [4.93, 14.23, 13.86], [12.12, 3.06, 0.06], [3.25, 2.15, 1.1], [9.52, 8.15, 0.56], [9.75, 6.59, 6.64], [2.49, 6.63, 12.01], [7.99, 9.36, 4.92], [5.76, 8.17, 0.45], [11.73, 4.37, 3.09], [8.77, 9.99, 11.69], [5.18, 8.1, 6.79], [8.33, 0.82, 12.68], [1.29, 8.26, 8.9], [13.04, 9.07, 0.93], [13.99, 9.62, 12.02], [4.65, 0.97, 8.75], [8.28, 9.4, 8.51], [9.32, 3.46, 6.07], [8.55, 6.54, 11.91], [3.26, 11.46, 7.45], [4.27, 6.89, 3.62], [4.49, 2.65, 4.21], [13.23, 11.51, 0.44]], "Se": [[11.63, 2.67, 6.89], [12.94, 5.02, 1.19], [6.38, 9.71, 11.44], [13.14, 11.75, 12.48], [14.12, 0.29, 5.77], [2.59, 12.68, 4.81], [9.89, 6.11, 13.82], [12.26, 2.11, 3.36], [8.05, 2.97, 13.73], [7.16, 0.82, 10.63], [6.55, 10.26, 6.76], [2.19, 2.04, 3.8], [11.58, 6.19, 8.3], [0.41, 4.02, 7.02], [4.71, 2.08, 13.06], [3.74, 5.35, 7.64], [13.61, 11.15, 6.27], [2.75, 1.7, 7.39], [7.59, 7.75, 1.89], [8.42, 2.04, 7.8], [12.96, 7.91, 13.26], [4.01, 14.2, 1.58], [2.4, 5.43, 3.93], [14.0, 1.58, 14.31], [5.26, 3.26, 2.1], [8.78, 0.82, 2.39], [1.17, 6.16, 10.09], [11.17, 8.41, 2.26], [9.52, 10.28, 13.93], [12.33, 4.09, 12.21], [12.32, 6.02, 4.68], [9.39, 4.41, 2.61], [10.51, 13.74, 5.31], [5.88, 0.9, 5.14], [4.78, 6.09, 11.48], [4.12, 6.66, 1.23], [9.9, 8.13, 10.75], [4.18, 9.01, 4.58]], "Te": [[5.51, 12.99, 8.17], [0.77, 8.04, 6.38], [2.25, 9.34, 12.5], [11.53, 13.34, 1.17], [4.76, 10.55, 1.03], [1.05, 2.04, 10.38], [10.21, 9.41, 6.54], [8.37, 4.54, 10.26], [10.85, 0.44, 12.39], [13.51, 9.5, 9.53], [7.47, 6.37, 8.32], [1.72, 4.92, 13.82], [12.03, 13.86, 9.03], [0.76, 8.42, 2.26], [7.34, 13.24, 14.01], [7.87, 11.42, 3.11], [9.2, 11.84, 9.99], [1.2, 12.4, 0.98], [3.7, 9.21, 9.18], [3.55, 13.04, 11.98], [6.49, 5.96, 4.75], [1.62, 12.78, 9.14]]}}, "density": {"method": "The volume that VASP's r²SCAN+rVV10 gave after the learned potential's quench.", "known_error": "It was about 4% under the measured density in 32 chalcogenide glasses and films.", "g_per_cm3": 4.83}, "thermal_conductivity": {"method": "Calculated by the harmonic theory of Allen and Feldman, in r²SCAN+rVV10 without spin, by our plane-wave PAW DFT code. That relaxed the cell's atoms again at its volume, to 0.003 eV/Å, and found its force constants by perturbation theory, at 300 eV and Γ. They were interpolated to 4×4×4 wavevectors, with the long-ranged forces of the Born charges. A mode's diffusivity sums its couplings to the others by the heat flux, and we gave that sum's delta function a Gaussian's standard deviation of 0.37 meV, which is four spacings of the lower half of the modes. The modes have Bose–Einstein statistics, and the structure is frozen at every temperature. Anharmonicity, the long free paths of sound waves, any electrons' heat and a film's interfaces are left out.", "known_error": "It usually reads low, and it failed its check on changes. For about 35 chalcogenide glasses and films at room temperature, it gave a median of about 0.75 of the measured value, and 0.6 to 1.15 for eight in ten. Most bulk selenides read about 0.7, as did Ge₂Sb₂Te₅, the best-measured film, while one laboratory's films and two Te-rich glasses mostly read high. It followed the changes among bulk Ge–Ga–Se glasses, but among like tellurides it did worse than assuming none. Other temperatures are unchecked, and many such glasses soften or crystallise below 600 K.", "at_300_k_w_per_m_k": 0.154, "along_x_y_and_z_at_300_k_w_per_m_k": [0.158, 0.131, 0.173], "by_temperature_w_per_m_k": {"100 K": 0.14, "150 K": 0.148, "200 K": 0.152, "250 K": 0.153, "300 K": 0.154, "400 K": 0.155, "500 K": 0.155, "600 K": 0.156}}, "dielectric_response": {"method": "Perturbation theory in r²SCAN+rVV10 by our DFT code, on one shifted k-point, with the ions' part from the harmonic modes at Γ. One soft mode can dominate that part in a cell.", "known_error": "These weren't checked against measurements, and defect levels in a quenched cell's gap can inflate them. In 99 chalcogenide cells the electronic constant was a median 6% above that of a method in VASP, and the static one 9%. In this cell, the program warned that the k-points may be too few for this response.", "electronic_dielectric_constant": 13.0, "static_dielectric_constant": 24.7, "mean_born_charges_e": {"Ge": 2.15, "Se": -1.66, "Te": -1.05}}, "run_times": ["r²SCAN+rVV10 relaxation, perturbation theory with a field and Allen–Feldman sums in our DFT code (100 atoms): 1,334 s on 16 vCPUs (AMD EPYC)."]}